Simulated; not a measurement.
{"formula": "C12H16CaCl2N4O4", "space_group": "C2/c", "property": "Bader charges", "method": {"name": "r²SCAN+rVV10, with Bader's analysis of the density", "program": "our DFT code", "known_error": "In our tests on over 100 crystals, our DFT code's and VASP's mean charges of an element differed by 0.01 e in the median, and by about 0.3 e at most, in perchlorates, where our DFT code's match a calculation with all the electrons."}, "notes": ["Sites are numbered by element in the order of the structure's list, and are given only where an element's atoms differ by 0.05 e or more.", "A Bader charge is not an oxidation state: in a salt it's usually smaller, and in an alloy it also counts how the atoms share the space.", "Our own script averages the atoms' charges, and gives any maximum of the density on a bond between two like atoms of a non-metal or metalloid to those atoms.", "The remaining notes are on the crystal's structure and ground state.", "In a crystal of molecules, the gap in r²SCAN+rVV10 was typically 35 to 45% narrower than by G₀W₀ in our tests."], "values": {"mean_charges_e": {"Ca": 1.67, "C": 0.43, "O": -1.28, "N": -1.33, "H": 0.32, "Cl": -0.78}, "charges_of_unlike_sites_e": {"C1": -0.01, "C2": 0.54, "C3": 1.56, "C4": -0.04, "C5": 0.57, "C6": -0.03, "H1": 0.61, "H2": 0.61, "H3": 0.1, "H4": 0.09, "H5": 0.47, "H6": 0.1, "H7": 0.09, "H8": 0.5}, "mean_basin_volumes_Å3": {"Ca": 12.4, "C": 9.1, "O": 18.9, "N": 16.0, "H": 4.4, "Cl": 34.9}}, "structure": {"cell": {"a": 21.438, "b": 6.715, "c": 12.701, "beta": 118.21}, "sites": [["Ca", "4e", 0, 0.0509, 0.25], ["C", "8f", 0.1425, 0.4299, 0.9427], ["C", "8f", 0.1567, 0.3954, 0.0598], ["C", "8f", 0.1707, 0.0638, 0.4919], ["C", "8f", 0.1974, 0.4865, 0.9206], ["C", "8f", 0.2265, 0.0272, 0.8685], ["C", "8f", 0.2351, 0.0082, 0.4827], ["O", "8f", 0.0259, 0.2965, 0.144], ["O", "8f", 0.1121, 0.0648, 0.4001], ["N", "8f", 0.1773, 0.1113, 0.5978], ["N", "8f", 0.2212, 0.4167, 0.1535], ["H", "8f", 0.0049, 0.2709, 0.0581], ["H", "8f", 0.0303, 0.4413, 0.151], ["H", "8f", 0.0895, 0.4083, 0.8704], ["H", "8f", 0.1151, 0.3474, 0.0796], ["H", "8f", 0.1327, 0.1503, 0.6022], ["H", "8f", 0.1743, 0.0098, 0.7926], ["H", "8f", 0.1873, 0.4893, 0.3293], ["H", "8f", 0.2242, 0.1102, 0.6757], ["Cl", "8f", 0.0383, 0.2367, 0.6342]], "relaxed_in": "r²SCAN+rVV10", "starting_structure": "a measured one from the Crystallography Open Database"}, "ground_state": {"method": "r²SCAN+rVV10", "program": "our DFT code", "energy_above_hull_meV_per_atom": 157, "magnetic_order": "none"}, "run_times": {"this_property": ["Our DFT code, r²SCAN+rVV10 single point with Bader charges (78 atoms, 54 k-points): 58 s on 16 vCPUs (Intel Xeon)."]}}